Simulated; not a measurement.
{"formula": "Mg4In3", "space_group": "P6_3/m", "property": "plasma frequency and Fermi velocity", "method": {"name": "r²SCAN", "program": "The DFT code and BoltzTraP2 26.3.1", "known_error": "In our tests on 28 metals, its plasma frequencies missed the measured ones by 13% in the median and were mostly too high, most of all in the magnets Fe and FeSn, at 1.7 and 2.6 times the measured."}, "notes": ["BoltzTraP2 interpolated the bands from 4186 irreducible k-points. The sums over the Fermi surface are at 300 K, without spin–orbit coupling. The plasma frequency is Drude's, unscreened. All electrons are taken to have one mean free path λ, which isn't calculated. Correlations that make electrons heavier are left out."], "values": {"plasma_frequency_eV": 6.2, "rms_fermi_velocity_1e5_m_per_s": 9.04, "resistivity_times_mean_free_path_1e-16_ohm_m2": 12.4, "lowest_plasma_frequency_eV": 6.08, "highest_plasma_frequency_eV": 6.42, "resistivity_times_mean_free_path_along_best_axis_1e-16_ohm_m2": 11.2, "resistivity_times_mean_free_path_along_worst_axis_1e-16_ohm_m2": 13.0}, "structure": {"cell": {"a": 8.453, "c": 5.204}, "sites": [["Mg", "2c", "1/3", "2/3", 0.25], ["Mg", "6h", 0.037, 0.2336, 0.25], ["In", "6h", 0.4626, 0.3749, 0.25]], "relaxed_in": "r²SCAN", "starting_structure": "a calculated one from the Open Quantum Materials Database"}, "ground_state": {"method": "r²SCAN", "program": "dft", "energy_above_hull_meV_per_atom": 44, "magnetic_order": "none"}, "notes_on_the_results": {"notes": ["The plasma frequency is 6.08 eV in the ab plane and 6.42 along c, with a root mean square of 6.20. On their own k-mesh, these sums have 0.41 states per eV and atom at the Fermi level.", "The resistivity times λ is 13.0 × 10⁻¹⁶ Ω m² in the ab plane and 11.2 along c, with a harmonic mean of 12.4.", "The remaining notes are on the crystal's structure and ground state.", "Another structure of this formula, one from Alexandria in space group Immm, lies 36 meV per atom below the crystal."]}, "run_times": {"this_property": ["r²SCAN single point with band energies, 12 runs (14 atoms, 200 k-points): from 9 s (bands at 40 k-points) to 2.5 min (bands at 2,093 k-points) on 16 vCPUs, summing to 8.6 min.", "BoltzTraP2, band interpolation and Boltzmann transport, 5 runs (14 atoms, 8 bands): from 7 s (40 irreducible k-points) to 23 s (1,476 irreducible k-points) on 4 vCPUs (AMD EPYC), summing to 62 s.", "BoltzTraP2, band interpolation and Boltzmann transport (14 atoms, 8 bands, 4,186 irreducible k-points): 75 s on 32 vCPUs (Intel Xeon).", "Together these used 3.0 vCPU-hours."]}}